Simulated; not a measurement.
{"formula": "ZrTiTa2", "space_group": "F-43m", "property": "relaxed structure and formation energy", "method": {"name": "r²SCAN", "program": "dft", "known_error": "On alloys and other crystals with few anions or none in our tests, it missed measured formation enthalpies by 0.05 eV per atom and volumes by 1.5% on average. Its competing phases and elements may have used any of our builds. Put on one zero, their energies agreed within 0.13 meV per atom in nine of ten, but about one magnetic run in fifty ended in another state."}, "notes": ["A learned potential took the relaxation's first steps, and DFT finished it. No distortion of lower symmetry was looked for, except any that an order of spins or orbitals brings, so the crystal may be unstable against one.", "The values with spin–orbit coupling rest on a further run, with no atom moved and the spins started along c. All the others leave it out.", "The hull is built from a list of measured and predicted phases of these elements, in the same method. Most of those were relaxed by a learned potential and then loosely by DFT, which in a few left the potential's cell as it was.", "In our tests the cohesive energies of 22 transition metals missed by 0.4 eV per atom on average, and a compound carries its elements' errors in proportion.", "The states at the Fermi level are averaged over about 0.1 eV.", "A label such as Ta1 counts that element's sites, in the structure's order.", "The formation energy is relative to ω-Zr (lower in r²SCAN than its usual form), ω-Ti (lower in r²SCAN than its usual form) and bcc Ta.", "Our list of phases has no other structure of this formula, so none was compared.", "r²SCAN can give a metal moments that are too large, or that the real one lacks, and can choose the wrong order."], "values": {"formation_energy_eV_per_atom": 0.109, "energy_above_hull_meV_per_atom": 114, "cohesive_energy_eV_per_atom": 6.46, "band_gap_eV": 0.0, "states_at_fermi_level_per_eV_per_atom": 1.25, "unenhanced_sommerfeld_coefficient_mJ_per_K2_per_mol_of_atoms": 2.94, "density_g_per_cm3": 10.89, "volume_Å3_per_atom": 19.09, "magnetic_order": "ferromagnetic", "kind_of_order_is_decided_in_this_method": true, "net_moment_μB_per_formula_unit": 1.4, "formation_energy_with_spin_orbit_eV_per_atom": 0.107, "band_gap_with_spin_orbit_eV": 0.0, "states_at_fermi_level_with_spin_orbit_per_eV_per_atom": 1.24, "dimensions_of_bonding": 3, "is_polar": false, "nearest_neighbours_Å": {"Ti–Ta": 2.92, "Zr–Ta": 2.92, "Zr–Ti": 2.92}, "neighbours": {"Zr": "4 Ti at 2.92 Å and 10 Ta (4 at 2.92 and 6 at 3.37 Å)", "Ti": "4 Zr at 2.92 Å and 10 Ta (4 at 2.92 and 6 at 3.37 Å)", "Ta1": "4 Ti at 2.92 Å, 4 Ta at 2.92 Å and 6 Zr at 3.37 Å", "Ta2": "4 Zr at 2.92 Å, 4 Ta at 2.92 Å and 6 Ti at 3.37 Å"}, "lowest_mixture_of_other_formulas": [{"formula": "Ta", "space_group": "P-42_1m", "share_of_atoms": 0.5, "formation_energy_eV_per_atom": -0.01, "lies_below_the_elements_reference": true, "structure_is_from": "the Materials Project"}, {"formula": "Ti", "share_of_atoms": 0.25}, {"formula": "Zr", "share_of_atoms": 0.25}], "energy_above_that_mixture_meV_per_atom": 114}, "structure": {"cell": {"a": 6.735}, "sites": [["Zr", "4a", 0, 0, 0], ["Ti", "4c", 0.25, 0.25, 0.25], ["Ta", "4b", 0.5, 0.5, 0.5], ["Ta", "4d", 0.75, 0.75, 0.75]], "relaxed_in": "r²SCAN", "before_relaxation": {"source": "a calculated one from the Open Quantum Materials Database", "space_group": "F-43m", "cell": {"a": 6.711}, "sites": [["Zr", "4a", 0, 0, 0], ["Ti", "4c", 0.25, 0.25, 0.25], ["Ta", "4b", 0.5, 0.5, 0.5], ["Ta", "4d", 0.75, 0.75, 0.75]]}}, "run_times": {"relaxation_and_ground_state": ["The learned potential PET-MAD, first guess at the structure, which DFT may not use (4 atoms): 10 s on 4 vCPUs (Intel Xeon).", "r²SCAN single point (4 atoms, 5×5×5 k-mesh, spin-polarised): 34 s on 4 vCPUs (Intel Xeon).", "r²SCAN relaxation (4 atoms, 8×8×8 k-mesh, spin-polarised, 4 steps): 22 s on 4 vCPUs (Intel Xeon).", "r²SCAN relaxation, 5 runs (spin-polarised): from 10 s (8 atoms, 256 k-points, 5 steps) to 36 s (16 atoms, 128 k-points, 5 steps) on 16 vCPUs, summing to 2.0 min.", "r²SCAN single point, 10 runs: from 8 s (4 atoms, 8×8×8 k-mesh, light settings) to 73 s (16 atoms, 128 k-points, spin-polarised, light settings) on 4 vCPUs (Intel Xeon), summing to 6.7 min.", "r²SCAN single point (16 atoms, 864 k-points, spin-polarised): 54 s on 16 vCPUs (AMD EPYC).", "r²SCAN single point with band energies (4 atoms, 3,456 k-points, bands at 108 k-points, spin-polarised): 30 s on 4 vCPUs (Intel Xeon).", "r²SCAN single point with density of states (4 atoms, 12×12×12 k-mesh, spin-polarised): 21 s on 4 vCPUs (Intel Xeon).", "r²SCAN+SOC single point with density of states (4 atoms, 12×12×12 k-mesh): 35 s on 16 vCPUs (Intel Xeon).", "Together these used 91 vCPU-minutes."]}}